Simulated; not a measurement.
{"material": "AuSn", "structure_type": "space group P6_3/mmc", "space_group": "P6_3/mmc (194)", "method": "Plane-wave PAW DFT, on a perfect, fully ordered crystal. r²SCAN, PBEsol and RPBE each relaxed it at 0 K within its space group, and searched its primitive cell for a lower electronic or magnetic state. Each keeps its own lattice. The main method is r²SCAN, whose lattice and moments any further method takes, with no such search. Spin–orbit coupling is left out unless it's named. Each film or square line is a flawless single crystal at 295 K, with the bulk's bands, and with walls that are assumed to scatter every electron diffusely. Grain boundaries, liners, surface states and confinement are left out, so the narrowest widths only show that model's limit. It's solved in the relaxation-time approximation, in which each state takes the transport time of the nearest patch of the Fermi surface in the bulk's full Boltzmann solution for scattering by phonons. A mean is over 192 evenly spread orientations, as for long grains in series.", "lab_check": "This model passed its lab check on elemental metals' films. With diffuse faces the main method differed from 16 measured rises in resistivity of thin single-crystal films, of 6 elemental metals and nearly all from one laboratory, by 39% on average (12 too low), where our limit for passing is 50%, and gave about half of the one magnet's. It differed from 12 less certain values by a factor of 1.5 on average. An earlier study of this model missed a stricter limit on more films. Lines are unchecked. No compound has a firm check.", "conventional_cell_by_method": {"r²SCAN": {"a_A": 4.3543, "c_A": 5.6061}, "PBEsol": {"a_A": 4.3328, "c_A": 5.552}, "RPBE": {"a_A": 4.4598, "c_A": 5.7232}}, "primitive_cell_in_r²SCAN": {"vectors_A": [[4.3543, 0.0, 0.0], [-2.1772, 3.7709, 0.0], [0.0, 0.0, 5.6061]], "fractional_sites": [["Au", 0.0, 0.0, 0.0], ["Au", 0.0, 0.0, 0.5], ["Sn", 0.3333, 0.6667, 0.25], ["Sn", 0.6667, 0.3333, 0.75]]}, "largest_difference_from_a_fuller_solution_on_the_Cartesian_axes_at_5_to_20_nm_percent": {"r²SCAN": 6.5, "PBEsol": 5.9, "RPBE": 6.5, "r²SCAN with spin–orbit coupling": 5.5}, "widths_nm": [2, 3, 4, 5, 7, 10, 15, 20, 30, 50], "mean_resistivity_uohm_cm": {"r²SCAN": {"bulk": 11.8, "film": [36.2, 28.8, 24.9, 22.4, 19.5, 17.2, 15.3, 14.4, 13.5, 12.8], "line": [66.3, 48.3, 39.2, 33.7, 27.4, 22.5, 18.8, 16.9, 15.1, 13.7]}, "PBEsol": {"bulk": 10.8, "film": [34.6, 27.5, 23.6, 21.2, 18.4, 16.1, 14.3, 13.3, 12.4, 11.7], "line": [64.6, 46.9, 37.9, 32.5, 26.2, 21.4, 17.7, 15.9, 14.0, 12.7]}, "RPBE": {"bulk": 13.4, "film": [39.1, 31.3, 27.2, 24.5, 21.4, 19.0, 17.1, 16.1, 15.1, 14.4], "line": [70.3, 51.5, 42.0, 36.2, 29.6, 24.5, 20.6, 18.7, 16.8, 15.4]}, "r²SCAN with spin–orbit coupling": {"bulk": 13.0, "film": [38.4, 30.7, 26.6, 24.1, 21.0, 18.6, 16.6, 15.7, 14.7, 14.0], "line": [69.7, 51.0, 41.5, 35.7, 29.1, 24.1, 20.2, 18.3, 16.4, 15.0]}}, "least_and_most_of_the_orientations_tried_in_r²SCAN_uohm_cm": {"film": {"5 nm": [18.2, 29.4], "10 nm": [15.1, 21.5], "20 nm": [13.3, 17.3]}, "line": {"5 nm": [28.3, 45.5], "10 nm": [20.3, 29.3], "20 nm": [15.9, 21.0]}}, "by_top_face_in_r²SCAN_uohm_cm": {"(0001), with the current along [11-20]": {"film": {"5 nm": 24.1, "10 nm": 17.4, "20 nm": 14.0}, "line": {"5 nm": 33.7, "10 nm": 22.0, "20 nm": 16.2}}, "(0001), with the current at right angles to [11-20]": {"film": {"5 nm": 24.1, "10 nm": 17.4, "20 nm": 14.0}, "line": {"5 nm": 33.7, "10 nm": 22.1, "20 nm": 16.3}}, "(10-10), with the current along [-12-10]": {"film": {"5 nm": 19.8, "10 nm": 15.6, "20 nm": 13.3}, "line": {"5 nm": 33.7, "10 nm": 22.0, "20 nm": 16.2}}, "(10-10), with the current at right angles to [-12-10]": {"film": {"5 nm": 27.8, "10 nm": 21.0, "20 nm": 17.2}, "line": {"5 nm": 45.5, "10 nm": 29.3, "20 nm": 21.0}}, "(11-20), with the current along [0001]": {"film": {"5 nm": 29.4, "10 nm": 21.5, "20 nm": 17.3}, "line": {"5 nm": 45.4, "10 nm": 29.3, "20 nm": 21.0}}, "(11-20), with the current at right angles to [0001]": {"film": {"5 nm": 21.8, "10 nm": 16.4, "20 nm": 13.5}, "line": {"5 nm": 33.7, "10 nm": 22.1, "20 nm": 16.3}}, "(10-11), with the current along [-12-10]": {"film": {"5 nm": 21.4, "10 nm": 16.2, "20 nm": 13.5}, "line": {"5 nm": 33.8, "10 nm": 22.0, "20 nm": 16.2}}, "(10-11), with the current at right angles to [-12-10]": {"film": {"5 nm": 23.2, "10 nm": 17.8, "20 nm": 15.1}, "line": {"5 nm": 37.5, "10 nm": 24.8, "20 nm": 18.5}}}, "mean_resistivity_of_a_10_nm_line": {"range_across_methods_as_percent_of_their_mean": 14.0, "over_copper's_in_the_same_functional": {"r²SCAN": 2.78, "PBEsol": 2.67, "RPBE": 2.83, "r²SCAN with spin–orbit coupling": 2.97}}, "mean_resistivity_of_a_5_nm_line": {"range_across_methods_as_percent_of_their_mean": 11.0, "over_copper's_in_the_same_functional": {"r²SCAN": 2.32, "PBEsol": 2.26, "RPBE": 2.35, "r²SCAN with spin–orbit coupling": 2.46}}, "run_times": ["r²SCAN relaxation of the crystal, with a search for lower electronic states, in the DFT code (4 atoms): 46 s on 32 vCPUs (Intel Xeon).", "PBEsol relaxation of the crystal, with a search for lower electronic states, in the DFT code (4 atoms): 51 s on 32 vCPUs (Intel Xeon).", "RPBE relaxation of the crystal, with a search for lower electronic states, in the DFT code (4 atoms): 55 s on 32 vCPUs (Intel Xeon).", "r²SCAN phonons and phonon-limited resistivity, in the DFT code (4 atoms): 60 s on one H100.", "PBEsol phonons and phonon-limited resistivity, in the DFT code (4 atoms): 50 s on one H100.", "RPBE phonons and phonon-limited resistivity, in the DFT code (4 atoms): 50 s on one H100.", "r²SCAN with spin–orbit coupling phonons and phonon-limited resistivity, in the DFT code (4 atoms): 145 s on one H100."]}